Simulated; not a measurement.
{"material": "amorphous Nb₀.₈Pr₀.₂O₂.₃ on GaN", "family": "amorphous insulators on GaN and silicon carbide", "design": {"channel": "GaN", "host": "Nb", "guest": "Pr", "share": 0.2, "nitrogen": 0}, "what": "one periodic stack of amorphous Nb₀.₈Pr₀.₂O₂.₃ and GaN(0001), with two interfaces", "formula": "Ga120Nb24Pr6H18N120O78", "method": "Quenched from the melt with the learned potential PET-MAD, and partly relaxed in r²SCAN (our DFT code) with the channel's inner planes held. The barriers use this stack's line-up, HSE06 edges for the channel, and dielectric-dependent PBE0 edges for the vibrating glass. The channel is two mirrored halves, whose backs are capped with hydrogen and face each other across a gap.", "check_against_measurements": {"summary": "Barriers for holes were compared with 18 photoemission values from three groups, mostly of simple oxides on GaN. A change of insulator within one group's values was 0.63 eV off, against 1.03 eV for predicting no change, but among the metal oxides alone it was hardly better than predicting no change. Barriers for electrons failed the same check (1.6 eV off, no better than no change), and oxynitrides, the interface's own dipole and the other properties are unchecked.", "properties": {"barrier for holes": {"bar": "missed, with an error in a change of 0.63 eV, where 0.5 was allowed and predicting no change gives 1.03", "least_change_taken_as_resolved": "0.65 eV"}}, "failed": {"barrier for electrons": "an error in a change of 1.63 eV, against a bar of 0.50 and 1.60 for predicting no change"}}, "known_limit": "Against 12 measured cases on GaN and SiC, ten of this method's conduction edges were within about 0.8 eV, as often high as low. MgO's was about 3 eV too low, and that of an oxide of Al and Ti 1.5 eV too high. So a change in the barrier for electrons between insulators was no better than predicting none. Where our DFT code holds a lanthanide's 4f shell in the core, it uses pslibrary's PAW files with an added f projector. That projector was set by agreement with VASP, so a repeat in VASP isn't wholly independent.", "caveats": ["The learned potential treated Pr as La. DFT has Pr with its 4f shell in the core, so the edges leave out any 4f levels.", "By our own rule, a cell is partly crystallised if its cations' strongest Bragg peak is over half a perfect crystal's. Glassy ones have 0.15 to 0.4 of it, and some lie between.", "The hybrid's gaps of these glasses can miss those of real films by about 2 eV either way. Silica's is 9.9 eV against a measured 8.9 (Afanas'ev and Stesmans, 2000), and MgO's barriers on GaN are 2.3 eV for holes and 0.1 for electrons, against a measured 1.2 and 2.8 (Supardan and colleagues, 2019)."], "quench_ps": 14.1, "partly_crystallised": false, "strongest_bragg_peak_of_the_cations": 0.305, "barriers_ev": {"electrons": 1.096, "holes": 1.11}, "r2scan_gap_at_one_k_point_ev": 2.253, "largest_force_left_ev_angstrom": 0.112, "structure_from_learned_potential": {"lattice_angstrom": [[9.567, 5.524, 0.0], [-9.567, 5.524, 0.0], [0.0, 0.0, 48.154]], "sites_fractional": [["Ga", 0.0034, 0.5053, 0.5828], ["Ga", 0.1696, 0.8343, 0.5843], ["Ga", 0.9985, 0.007, 0.5832], ["Ga", 0.1651, 0.3373, 0.5811], ["Ga", 0.3378, 0.6705, 0.5818], ["Ga", 0.3344, 0.171, 0.5855], ["Ga", 0.5009, 0.4992, 0.5824], ["Ga", 0.6711, 0.8376, 0.5825], ["Ga", 0.5009, 0.0037, 0.5814], ["Ga", 0.6665, 0.3357, 0.5828], ["Ga", 0.8317, 0.6692, 0.5764], ["Ga", 0.8284, 0.1668, 0.5801], ["N", 0.1705, 0.6709, 0.5689], ["N", 0.3308, 0.0032, 0.5705], ["N", 0.1693, 0.1702, 0.57], ["N", 0.3349, 0.5023, 0.5695], ["N", 0.503, 0.8365, 0.5692], ["N", 0.4989, 0.332, 0.5692], ["N", 0.6648, 0.666, 0.568], ["N", 0.8349, 0.0032, 0.568], ["N", 0.666, 0.1719, 0.5681], ["N", 0.8349, 0.5028, 0.5695], ["N", 0.0018, 0.8383, 0.5714], ["N", 0.9969, 0.3371, 0.5686], ["Ga", 0.1674, 0.6674, 0.5287], ["Ga", 0.333, 0.0011, 0.5295], ["Ga", 0.1681, 0.1673, 0.5292], ["Ga", 0.3337, 0.5004, 0.5287], ["Ga", 0.5005, 0.8338, 0.5287], ["Ga", 0.4993, 0.3323, 0.529], ["Ga", 0.6648, 0.6664, 0.5277], ["Ga", 0.8336, 0.0001, 0.5282], ["Ga", 0.6665, 0.1674, 0.5281], ["Ga", 0.8334, 0.4985, 0.5282], ["Ga", 0.0023, 0.8358, 0.5287], ["Ga", 0.9995, 0.3339, 0.5283], ["N", 0.0, 0.5, 0.5154], ["N", 0.1667, 0.8333, 0.5154], ["N", 0.0, 0.0, 0.5154], ["N", 0.1667, 0.3333, 0.5154], ["N", 0.3333, 0.6667, 0.5154], ["N", 0.3333, 0.1667, 0.5154], ["N", 0.5, 0.5, 0.5154], ["N", 0.6667, 0.8333, 0.5154], ["N", 0.5, 0.0, 0.5154], ["N", 0.6667, 0.3333, 0.5154], ["N", 0.8333, 0.6667, 0.5154], ["N", 0.8333, 0.1667, 0.5154], ["Ga", 0.0, 0.5, 0.4748], ["Ga", 0.1667, 0.8333, 0.4748], ["Ga", 0.0, 0.0, 0.4748], ["Ga", 0.1667, 0.3333, 0.4748], ["Ga", 0.3333, 0.6667, 0.4748], ["Ga", 0.3333, 0.1667, 0.4748], ["Ga", 0.5, 0.5, 0.4748], ["Ga", 0.6667, 0.8333, 0.4748], ["Ga", 0.5, 0.0, 0.4748], ["Ga", 0.6667, 0.3333, 0.4748], ["Ga", 0.8333, 0.6667, 0.4748], ["Ga", 0.8333, 0.1667, 0.4748], ["N", 0.1667, 0.6667, 0.4615], ["N", 0.3333, 1.0, 0.4615], ["N", 0.1667, 0.1667, 0.4615], ["N", 0.3333, 0.5, 0.4615], ["N", 0.5, 0.8333, 0.4615], ["N", 0.5, 0.3333, 0.4615], ["N", 0.6667, 0.6667, 0.4615], ["N", 0.8333, 1.0, 0.4615], ["N", 0.6667, 0.1667, 0.4615], ["N", 0.8333, 0.5, 0.4615], ["N", 0.0, 0.8333, 0.4615], ["N", 1.0, 0.3333, 0.4615], ["Ga", 0.1667, 0.6667, 0.4209], ["Ga", 0.3333, 1.0, 0.4209], ["Ga", 0.1667, 0.1667, 0.4209], ["Ga", 0.3333, 0.5, 0.4209], ["Ga", 0.5, 0.8333, 0.4209], ["Ga", 0.5, 0.3333, 0.4209], ["Ga", 0.6667, 0.6667, 0.4209], ["Ga", 0.8333, 1.0, 0.4209], ["Ga", 0.6667, 0.1667, 0.4209], ["Ga", 0.8333, 0.5, 0.4209], ["Ga", 0.0, 0.8333, 0.4209], ["Ga", 1.0, 0.3333, 0.4209], ["N", 0.0, 0.5, 0.4076], ["N", 0.1667, 0.8333, 0.4076], ["N", 0.0, 0.0, 0.4076], ["N", 0.1667, 0.3333, 0.4076], ["N", 0.3333, 0.6667, 0.4076], ["N", 0.3333, 0.1667, 0.4076], ["N", 0.5, 0.5, 0.4076], ["N", 0.6667, 0.8333, 0.4076], ["N", 0.5, 0.0, 0.4076], ["N", 0.6667, 0.3333, 0.4076], ["N", 0.8333, 0.6667, 0.4076], ["N", 0.8333, 0.1667, 0.4076], ["Ga", 0.0, 0.5, 0.3669], ["Ga", 0.1667, 0.8333, 0.3669], ["Ga", 0.0, 0.0, 0.3669], ["Ga", 0.1667, 0.3333, 0.3669], ["Ga", 0.3333, 0.6667, 0.3669], ["Ga", 0.3333, 0.1667, 0.3669], ["Ga", 0.5, 0.5, 0.3669], ["Ga", 0.6667, 0.8333, 0.3669], ["Ga", 0.5, 0.0, 0.3669], ["Ga", 0.6667, 0.3333, 0.3669], ["Ga", 0.8333, 0.6667, 0.3669], ["Ga", 0.8333, 0.1667, 0.3669], ["N", 0.1667, 0.6667, 0.3536], ["N", 0.3333, 1.0, 0.3536], ["N", 0.1667, 0.1667, 0.3536], ["N", 0.3333, 0.5, 0.3536], ["N", 0.5, 0.8333, 0.3536], ["N", 0.5, 0.3333, 0.3536], ["N", 0.6667, 0.6667, 0.3536], ["N", 0.8333, 1.0, 0.3536], ["N", 0.6667, 0.1667, 0.3536], ["N", 0.8333, 0.5, 0.3536], ["N", 0.0, 0.8333, 0.3536], ["N", 1.0, 0.3333, 0.3536], ["H", 0.3333, 1.0, 0.3324], ["H", 0.1667, 0.1667, 0.3324], ["H", 0.3333, 0.5, 0.3324], ["H", 0.5, 0.8333, 0.3324], ["H", 0.6667, 0.6667, 0.3324], ["H", 0.6667, 0.1667, 0.3324], ["H", 0.8333, 0.5, 0.3324], ["H", 0.0, 0.8333, 0.3324], ["H", 1.0, 0.3333, 0.3324], ["Ga", 0.9963, 0.4974, 1.0], ["Ga", 0.163, 0.8316, 0.9996], ["Ga", 0.9958, 0.9962, 0.0006], ["Ga", 0.1653, 0.3335, 0.0009], ["Ga", 0.3299, 0.6685, 0.9997], ["Ga", 0.3322, 0.1651, 0.0007], ["Ga", 0.4985, 0.4988, 0.9991], ["Ga", 0.6633, 0.8307, 0.0014], ["Ga", 0.4992, 0.9983, 0.0027], ["Ga", 0.6616, 0.3281, 0.9994], ["Ga", 0.8254, 0.6616, 0.0007], ["Ga", 0.831, 0.1647, 0.0002], ["N", 0.1626, 0.6647, 0.0132], ["N", 0.3295, 0.9967, 0.0131], ["N", 0.164, 0.1647, 0.0139], ["N", 0.3323, 0.5017, 0.0124], ["N", 0.4973, 0.8302, 0.0146], ["N", 0.498, 0.3321, 0.0131], ["N", 0.6635, 0.665, 0.0139], ["N", 0.8303, 0.9983, 0.0132], ["N", 0.6665, 0.1664, 0.0144], ["N", 0.8277, 0.4952, 0.013], ["N", 0.9946, 0.8292, 0.0133], ["N", 0.9974, 0.3321, 0.0129], ["Ga", 0.1664, 0.6666, 0.0537], ["Ga", 0.3324, 0.9994, 0.054], ["Ga", 0.1664, 0.1664, 0.054], ["Ga", 0.3338, 0.5008, 0.0534], ["Ga", 0.4996, 0.8325, 0.0545], ["Ga", 0.5002, 0.3335, 0.0536], ["Ga", 0.6663, 0.6662, 0.0541], ["Ga", 0.8331, 1.0, 0.0539], ["Ga", 0.6672, 0.1673, 0.0543], ["Ga", 0.8324, 0.499, 0.0537], ["Ga", 0.9994, 0.8328, 0.0538], ["Ga", 0.9997, 0.3333, 0.0538], ["N", 0.0, 0.5, 0.0672], ["N", 0.1667, 0.8333, 0.0672], ["N", 0.0, 0.0, 0.0672], ["N", 0.1667, 0.3333, 0.0672], ["N", 0.3333, 0.6667, 0.0672], ["N", 0.3333, 0.1667, 0.0672], ["N", 0.5, 0.5, 0.0672], ["N", 0.6667, 0.8333, 0.0672], ["N", 0.5, 0.0, 0.0672], ["N", 0.6667, 0.3333, 0.0672], ["N", 0.8333, 0.6667, 0.0672], ["N", 0.8333, 0.1667, 0.0672], ["Ga", 0.0, 0.5, 0.1079], ["Ga", 0.1667, 0.8333, 0.1079], ["Ga", 0.0, 0.0, 0.1079], ["Ga", 0.1667, 0.3333, 0.1079], ["Ga", 0.3333, 0.6667, 0.1079], ["Ga", 0.3333, 0.1667, 0.1079], ["Ga", 0.5, 0.5, 0.1079], ["Ga", 0.6667, 0.8333, 0.1079], ["Ga", 0.5, 0.0, 0.1079], ["Ga", 0.6667, 0.3333, 0.1079], ["Ga", 0.8333, 0.6667, 0.1079], ["Ga", 0.8333, 0.1667, 0.1079], ["N", 0.1667, 0.6667, 0.1212], ["N", 0.3333, 1.0, 0.1212], ["N", 0.1667, 0.1667, 0.1212], ["N", 0.3333, 0.5, 0.1212], ["N", 0.5, 0.8333, 0.1212], ["N", 0.5, 0.3333, 0.1212], ["N", 0.6667, 0.6667, 0.1212], ["N", 0.8333, 1.0, 0.1212], ["N", 0.6667, 0.1667, 0.1212], ["N", 0.8333, 0.5, 0.1212], ["N", 0.0, 0.8333, 0.1212], ["N", 1.0, 0.3333, 0.1212], ["Ga", 0.1667, 0.6667, 0.1618], ["Ga", 0.3333, 1.0, 0.1618], ["Ga", 0.1667, 0.1667, 0.1618], ["Ga", 0.3333, 0.5, 0.1618], ["Ga", 0.5, 0.8333, 0.1618], ["Ga", 0.5, 0.3333, 0.1618], ["Ga", 0.6667, 0.6667, 0.1618], ["Ga", 0.8333, 1.0, 0.1618], ["Ga", 0.6667, 0.1667, 0.1618], ["Ga", 0.8333, 0.5, 0.1618], ["Ga", 0.0, 0.8333, 0.1618], ["Ga", 1.0, 0.3333, 0.1618], ["N", 0.0, 0.5, 0.1751], ["N", 0.1667, 0.8333, 0.1751], ["N", 0.0, 0.0, 0.1751], ["N", 0.1667, 0.3333, 0.1751], ["N", 0.3333, 0.6667, 0.1751], ["N", 0.3333, 0.1667, 0.1751], ["N", 0.5, 0.5, 0.1751], ["N", 0.6667, 0.8333, 0.1751], ["N", 0.5, 0.0, 0.1751], ["N", 0.6667, 0.3333, 0.1751], ["N", 0.8333, 0.6667, 0.1751], ["N", 0.8333, 0.1667, 0.1751], ["Ga", 0.0, 0.5, 0.2157], ["Ga", 0.1667, 0.8333, 0.2157], ["Ga", 0.0, 0.0, 0.2157], ["Ga", 0.1667, 0.3333, 0.2157], ["Ga", 0.3333, 0.6667, 0.2157], ["Ga", 0.3333, 0.1667, 0.2157], ["Ga", 0.5, 0.5, 0.2157], ["Ga", 0.6667, 0.8333, 0.2157], ["Ga", 0.5, 0.0, 0.2157], ["Ga", 0.6667, 0.3333, 0.2157], ["Ga", 0.8333, 0.6667, 0.2157], ["Ga", 0.8333, 0.1667, 0.2157], ["N", 0.1667, 0.6667, 0.229], ["N", 0.3333, 1.0, 0.229], ["N", 0.1667, 0.1667, 0.229], ["N", 0.3333, 0.5, 0.229], ["N", 0.5, 0.8333, 0.229], ["N", 0.5, 0.3333, 0.229], ["N", 0.6667, 0.6667, 0.229], ["N", 0.8333, 1.0, 0.229], ["N", 0.6667, 0.1667, 0.229], ["N", 0.8333, 0.5, 0.229], ["N", 0.0, 0.8333, 0.229], ["N", 1.0, 0.3333, 0.229], ["H", 0.3333, 1.0, 0.2502], ["H", 0.1667, 0.1667, 0.2502], ["H", 0.3333, 0.5, 0.2502], ["H", 0.5, 0.8333, 0.2502], ["H", 0.6667, 0.6667, 0.2502], ["H", 0.6667, 0.1667, 0.2502], ["H", 0.8333, 0.5, 0.2502], ["H", 0.0, 0.8333, 0.2502], ["H", 1.0, 0.3333, 0.2502], ["O", 0.8145, 0.4344, 0.863], ["O", 0.5392, 0.4531, 0.6721], ["O", 0.0217, 0.6988, 0.8452], ["O", 0.8749, 0.5042, 0.8048], ["O", 0.0785, 0.2221, 0.672], ["O", 0.7948, 0.7717, 0.9162], ["O", 0.8089, 0.2363, 0.7916], ["Nb", 0.7285, 0.3318, 0.7737], ["Nb", 0.9748, 0.394, 0.6892], ["O", 0.6145, 0.9628, 0.6658], ["Pr", 0.2033, 0.9776, 0.6631], ["O", 0.3268, 0.5778, 0.7979], ["Nb", 0.3362, 0.7532, 0.7111], ["O", 0.6451, 0.285, 0.9615], ["O", 0.7001, 0.6215, 0.8291], ["O", 0.5631, 0.8571, 0.8171], ["O", 0.6325, 0.4398, 0.7853], ["O", 0.8548, 0.4664, 0.751], ["O", 0.0377, 0.7327, 0.7657], ["O", 0.6974, 0.8217, 0.6182], ["O", 0.6077, 0.2055, 0.7482], ["Nb", 0.8926, 0.8495, 0.7015], ["O", 0.6454, 0.8149, 0.9626], ["Pr", 0.5654, 0.6962, 0.6516], ["O", 0.9881, 0.5119, 0.9616], ["O", 0.8164, 0.1621, 0.9612], ["O", 0.3594, 0.3345, 0.7978], ["O", 0.1855, 0.188, 0.91], ["Nb", 0.1893, 0.6648, 0.6409], ["O", 0.5451, 0.1283, 0.7997], ["Nb", 0.2144, 0.1615, 0.7823], ["O", 0.1084, 0.47, 0.8375], ["O", 0.1562, 0.6347, 0.7234], ["O", 0.4133, 0.6695, 0.6901], ["O", 0.4098, 0.9423, 0.7248], ["O", 0.0273, 0.5483, 0.62], ["O", 0.3394, 0.7138, 0.9621], ["Nb", 0.6711, 0.1548, 0.9418], ["O", 0.4066, 0.4748, 0.8423], ["Nb", 0.5184, 0.3382, 0.6432], ["Nb", 0.6486, 0.2485, 0.8735], ["O", 0.1311, 0.5114, 0.667], ["O", 0.0564, 0.8152, 0.7079], ["O", 0.3186, 0.0827, 0.769], ["O", 0.6457, 0.121, 0.8491], ["O", 0.1641, 0.2443, 0.8511], ["O", 0.3452, 0.1912, 0.6249], ["O", 0.4313, 0.7178, 0.7422], ["O", 0.6113, 0.9731, 0.7717], ["O", 0.3395, 0.6729, 0.6213], ["O", 0.1051, 0.2612, 0.8009], ["Nb", 0.4797, 0.7545, 0.7837], ["O", 0.7431, 0.2481, 0.9063], ["O", 0.9785, 0.6556, 0.9078], ["O", 0.9035, 0.5058, 0.6986], ["Nb", 0.5039, 0.8213, 0.942], ["O", 0.8503, 0.2478, 0.6648], ["Nb", 0.9905, 0.1921, 0.6381], ["Pr", 0.5348, 0.5866, 0.7241], ["O", 0.8201, 0.6889, 0.7343], ["O", 0.2364, 0.1342, 0.6969], ["O", 0.5241, 0.5125, 0.9618], ["O", 0.5239, 0.9963, 0.9651], ["O", 0.6961, 0.7527, 0.6938], ["O", 0.0216, 0.318, 0.7175], ["O", 0.9502, 0.0196, 0.7157], ["Nb", 0.9882, 0.6562, 0.7313], ["O", 0.5526, 0.333, 0.8451], ["O", 0.14, 0.1782, 0.7508], ["O", 0.8428, 0.0725, 0.8266], ["O", 0.3147, 0.1622, 0.9625], ["O", 0.0105, 0.0534, 0.6208], ["Nb", 0.9636, 0.5214, 0.8373], ["O", 0.1304, 0.8154, 0.9614], ["O", 0.9631, 0.8874, 0.6661], ["O", 0.4794, 0.1902, 0.8899], ["Nb", 0.5463, 0.451, 0.8199], ["O", 0.5113, 0.4881, 0.6199], ["Pr", 0.843, 0.7022, 0.8758], ["O", 0.3096, 0.3953, 0.7165], ["Nb", 0.6677, 0.06, 0.8098], ["O", 0.6045, 0.5057, 0.9026], ["O", 0.9585, 0.938, 0.8584], ["Nb", 0.231, 0.4165, 0.8209], ["O", 0.8139, 0.6446, 0.9614], ["Nb", 0.1529, 0.2282, 0.7109], ["Pr", 0.3755, 0.3252, 0.8838], ["O", 0.3525, 0.8415, 0.7794], ["O", 0.6038, 0.6885, 0.7749], ["Nb", 0.0098, 0.0819, 0.835], ["O", 0.5231, 0.0277, 0.6185], ["O", 0.2587, 0.7924, 0.6732], ["O", 0.6701, 0.3523, 0.6211], ["O", 0.1657, 0.3206, 0.9627], ["Nb", 0.4496, 0.0141, 0.7625], ["Nb", 0.6317, 0.6283, 0.9315], ["Nb", 0.646, 0.114, 0.648], ["O", 0.0723, 0.0103, 0.8043], ["Nb", 0.1613, 0.1643, 0.9475], ["O", 0.4992, 0.6799, 0.9179], ["Nb", 0.9809, 0.6601, 0.9453], ["Pr", 0.8351, 0.6982, 0.7854], ["O", 0.1247, 0.3394, 0.6185], ["O", 0.5743, 0.9767, 0.918], ["O", 0.8138, 0.153, 0.6187], ["O", 0.0038, 0.0096, 0.9623], ["O", 0.1812, 0.8254, 0.6227], ["O", 0.5359, 0.1878, 0.6638]]}, "structure_after_r2scan": {"lattice_angstrom": [[9.567, 5.524, 0.0], [-9.567, 5.524, 0.0], [0.0, 0.0, 48.154]], "sites_fractional": [["Ga", 0.0044, 0.5042, 0.5828], ["Ga", 0.1718, 0.8324, 0.5848], ["Ga", 0.9989, 0.0057, 0.5838], ["Ga", 0.1657, 0.3355, 0.5813], ["Ga", 0.3395, 0.6687, 0.5817], ["Ga", 0.3354, 0.1688, 0.5857], ["Ga", 0.5009, 0.4963, 0.5826], ["Ga", 0.6726, 0.836, 0.5828], ["Ga", 0.503, 0.003, 0.582], ["Ga", 0.668, 0.3355, 0.5829], ["Ga", 0.832, 0.6695, 0.5776], ["Ga", 0.8303, 0.1662, 0.5809], ["N", 0.1721, 0.6695, 0.5689], ["N", 0.3329, 0.0017, 0.5706], ["N", 0.1703, 0.1689, 0.5701], ["N", 0.3355, 0.5003, 0.5694], ["N", 0.5044, 0.8359, 0.5694], ["N", 0.4997, 0.3301, 0.5693], ["N", 0.6645, 0.6635, 0.568], ["N", 0.8361, 0.0029, 0.5682], ["N", 0.6677, 0.1713, 0.5685], ["N", 0.8363, 0.5034, 0.5697], ["N", 0.0037, 0.8374, 0.5717], ["N", 0.998, 0.3359, 0.5687], ["Ga", 0.1677, 0.6674, 0.5288], ["Ga", 0.3333, 0.001, 0.5297], ["Ga", 0.1681, 0.1671, 0.5294], ["Ga", 0.3338, 0.5001, 0.5288], ["Ga", 0.5008, 0.8339, 0.5289], ["Ga", 0.4993, 0.3321, 0.5292], ["Ga", 0.665, 0.666, 0.528], ["Ga", 0.8338, 0.0003, 0.5285], ["Ga", 0.6668, 0.1674, 0.5285], ["Ga", 0.8335, 0.4989, 0.5285], ["Ga", 0.0023, 0.8356, 0.5291], ["Ga", 0.9995, 0.3336, 0.5286], ["N", 0.0, 0.5, 0.5154], ["N", 0.1667, 0.8333, 0.5154], ["N", 0.0, 0.0, 0.5154], ["N", 0.1667, 0.3333, 0.5154], ["N", 0.3333, 0.6667, 0.5154], ["N", 0.3333, 0.1667, 0.5154], ["N", 0.5, 0.5, 0.5154], ["N", 0.6667, 0.8333, 0.5154], ["N", 0.5, 0.0, 0.5154], ["N", 0.6667, 0.3333, 0.5154], ["N", 0.8333, 0.6667, 0.5154], ["N", 0.8333, 0.1667, 0.5154], ["Ga", 0.0, 0.5, 0.4748], ["Ga", 0.1667, 0.8333, 0.4748], ["Ga", 0.0, 0.0, 0.4748], ["Ga", 0.1667, 0.3333, 0.4748], ["Ga", 0.3333, 0.6667, 0.4748], ["Ga", 0.3333, 0.1667, 0.4748], ["Ga", 0.5, 0.5, 0.4748], ["Ga", 0.6667, 0.8333, 0.4748], ["Ga", 0.5, 0.0, 0.4748], ["Ga", 0.6667, 0.3333, 0.4748], ["Ga", 0.8333, 0.6667, 0.4748], ["Ga", 0.8333, 0.1667, 0.4748], ["N", 0.1667, 0.6667, 0.4615], ["N", 0.3333, 1.0, 0.4615], ["N", 0.1667, 0.1667, 0.4615], ["N", 0.3333, 0.5, 0.4615], ["N", 0.5, 0.8333, 0.4615], ["N", 0.5, 0.3333, 0.4615], ["N", 0.6667, 0.6667, 0.4615], ["N", 0.8333, 1.0, 0.4615], ["N", 0.6667, 0.1667, 0.4615], ["N", 0.8333, 0.5, 0.4615], ["N", 0.0, 0.8333, 0.4615], ["N", 1.0, 0.3333, 0.4615], ["Ga", 0.1667, 0.6667, 0.4209], ["Ga", 0.3333, 1.0, 0.4209], ["Ga", 0.1667, 0.1667, 0.4209], ["Ga", 0.3333, 0.5, 0.4209], ["Ga", 0.5, 0.8333, 0.4209], ["Ga", 0.5, 0.3333, 0.4209], ["Ga", 0.6667, 0.6667, 0.4209], ["Ga", 0.8333, 1.0, 0.4209], ["Ga", 0.6667, 0.1667, 0.4209], ["Ga", 0.8333, 0.5, 0.4209], ["Ga", 0.0, 0.8333, 0.4209], ["Ga", 1.0, 0.3333, 0.4209], ["N", 0.0, 0.5, 0.4076], ["N", 0.1667, 0.8333, 0.4076], ["N", 0.0, 0.0, 0.4076], ["N", 0.1667, 0.3333, 0.4076], ["N", 0.3333, 0.6667, 0.4076], ["N", 0.3333, 0.1667, 0.4076], ["N", 0.5, 0.5, 0.4076], ["N", 0.6667, 0.8333, 0.4076], ["N", 0.5, 0.0, 0.4076], ["N", 0.6667, 0.3333, 0.4076], ["N", 0.8333, 0.6667, 0.4076], ["N", 0.8333, 0.1667, 0.4076], ["Ga", 0.0, 0.5, 0.3669], ["Ga", 0.1667, 0.8333, 0.3669], ["Ga", 0.0, 0.0, 0.3669], ["Ga", 0.1667, 0.3333, 0.3669], ["Ga", 0.3333, 0.6667, 0.3669], ["Ga", 0.3333, 0.1667, 0.3669], ["Ga", 0.5, 0.5, 0.3669], ["Ga", 0.6667, 0.8333, 0.3669], ["Ga", 0.5, 0.0, 0.3669], ["Ga", 0.6667, 0.3333, 0.3669], ["Ga", 0.8333, 0.6667, 0.3669], ["Ga", 0.8333, 0.1667, 0.3669], ["N", 0.1667, 0.6667, 0.3536], ["N", 0.3333, 1.0, 0.3536], ["N", 0.1667, 0.1667, 0.3536], ["N", 0.3333, 0.5, 0.3536], ["N", 0.5, 0.8333, 0.3536], ["N", 0.5, 0.3333, 0.3536], ["N", 0.6667, 0.6667, 0.3536], ["N", 0.8333, 1.0, 0.3536], ["N", 0.6667, 0.1667, 0.3536], ["N", 0.8333, 0.5, 0.3536], ["N", 0.0, 0.8333, 0.3536], ["N", 1.0, 0.3333, 0.3536], ["H", 0.3333, 1.0, 0.3324], ["H", 0.1667, 0.1667, 0.3324], ["H", 0.3333, 0.5, 0.3324], ["H", 0.5, 0.8333, 0.3324], ["H", 0.6667, 0.6667, 0.3324], ["H", 0.6667, 0.1667, 0.3324], ["H", 0.8333, 0.5, 0.3324], ["H", 0.0, 0.8333, 0.3324], ["H", 1.0, 0.3333, 0.3324], ["Ga", 0.9977, 0.4985, 1.0], ["Ga", 0.164, 0.8315, 0.9994], ["Ga", 0.997, 0.9964, 0.0004], ["Ga", 0.1666, 0.3343, 0.0008], ["Ga", 0.3321, 0.6692, 0.9995], ["Ga", 0.3336, 0.1656, 0.0009], ["Ga", 0.5005, 0.499, 0.9987], ["Ga", 0.6647, 0.8309, 0.0013], ["Ga", 0.5008, 0.9982, 0.0019], ["Ga", 0.6634, 0.3279, 0.9988], ["Ga", 0.8266, 0.6615, 0.0005], ["Ga", 0.8323, 0.1648, 0.0005], ["N", 0.1646, 0.6655, 0.0132], ["N", 0.3312, 0.9968, 0.0129], ["N", 0.1651, 0.1652, 0.0139], ["N", 0.3344, 0.5022, 0.0123], ["N", 0.4992, 0.831, 0.0145], ["N", 0.5003, 0.3327, 0.0129], ["N", 0.6648, 0.6652, 0.0138], ["N", 0.8318, 0.9984, 0.0133], ["N", 0.6673, 0.1662, 0.0143], ["N", 0.8288, 0.4952, 0.013], ["N", 0.996, 0.8293, 0.0132], ["N", 0.9987, 0.3329, 0.0129], ["Ga", 0.1667, 0.6667, 0.0536], ["Ga", 0.3327, 0.9993, 0.0538], ["Ga", 0.1664, 0.1665, 0.054], ["Ga", 0.3341, 0.5009, 0.0533], ["Ga", 0.4998, 0.8327, 0.0543], ["Ga", 0.5007, 0.3337, 0.0535], ["Ga", 0.6664, 0.6663, 0.054], ["Ga", 0.8332, 0.9999, 0.0539], ["Ga", 0.667, 0.1673, 0.0541], ["Ga", 0.8323, 0.4989, 0.0535], ["Ga", 0.9995, 0.8328, 0.0537], ["Ga", 0.9998, 0.3335, 0.0537], ["N", 0.0, 0.5, 0.0672], ["N", 0.1667, 0.8333, 0.0672], ["N", 0.0, 0.0, 0.0672], ["N", 0.1667, 0.3333, 0.0672], ["N", 0.3333, 0.6667, 0.0672], ["N", 0.3333, 0.1667, 0.0672], ["N", 0.5, 0.5, 0.0672], ["N", 0.6667, 0.8333, 0.0672], ["N", 0.5, 0.0, 0.0672], ["N", 0.6667, 0.3333, 0.0672], ["N", 0.8333, 0.6667, 0.0672], ["N", 0.8333, 0.1667, 0.0672], ["Ga", 0.0, 0.5, 0.1079], ["Ga", 0.1667, 0.8333, 0.1079], ["Ga", 0.0, 0.0, 0.1079], ["Ga", 0.1667, 0.3333, 0.1079], ["Ga", 0.3333, 0.6667, 0.1079], ["Ga", 0.3333, 0.1667, 0.1079], ["Ga", 0.5, 0.5, 0.1079], ["Ga", 0.6667, 0.8333, 0.1079], ["Ga", 0.5, 0.0, 0.1079], ["Ga", 0.6667, 0.3333, 0.1079], ["Ga", 0.8333, 0.6667, 0.1079], ["Ga", 0.8333, 0.1667, 0.1079], ["N", 0.1667, 0.6667, 0.1212], ["N", 0.3333, 1.0, 0.1212], ["N", 0.1667, 0.1667, 0.1212], ["N", 0.3333, 0.5, 0.1212], ["N", 0.5, 0.8333, 0.1212], ["N", 0.5, 0.3333, 0.1212], ["N", 0.6667, 0.6667, 0.1212], ["N", 0.8333, 1.0, 0.1212], ["N", 0.6667, 0.1667, 0.1212], ["N", 0.8333, 0.5, 0.1212], ["N", 0.0, 0.8333, 0.1212], ["N", 1.0, 0.3333, 0.1212], ["Ga", 0.1667, 0.6667, 0.1618], ["Ga", 0.3333, 1.0, 0.1618], ["Ga", 0.1667, 0.1667, 0.1618], ["Ga", 0.3333, 0.5, 0.1618], ["Ga", 0.5, 0.8333, 0.1618], ["Ga", 0.5, 0.3333, 0.1618], ["Ga", 0.6667, 0.6667, 0.1618], ["Ga", 0.8333, 1.0, 0.1618], ["Ga", 0.6667, 0.1667, 0.1618], ["Ga", 0.8333, 0.5, 0.1618], ["Ga", 0.0, 0.8333, 0.1618], ["Ga", 1.0, 0.3333, 0.1618], ["N", 0.0, 0.5, 0.1751], ["N", 0.1667, 0.8333, 0.1751], ["N", 0.0, 0.0, 0.1751], ["N", 0.1667, 0.3333, 0.1751], ["N", 0.3333, 0.6667, 0.1751], ["N", 0.3333, 0.1667, 0.1751], ["N", 0.5, 0.5, 0.1751], ["N", 0.6667, 0.8333, 0.1751], ["N", 0.5, 0.0, 0.1751], ["N", 0.6667, 0.3333, 0.1751], ["N", 0.8333, 0.6667, 0.1751], ["N", 0.8333, 0.1667, 0.1751], ["Ga", 0.0, 0.5, 0.2157], ["Ga", 0.1667, 0.8333, 0.2157], ["Ga", 0.0, 0.0, 0.2157], ["Ga", 0.1667, 0.3333, 0.2157], ["Ga", 0.3333, 0.6667, 0.2157], ["Ga", 0.3333, 0.1667, 0.2157], ["Ga", 0.5, 0.5, 0.2157], ["Ga", 0.6667, 0.8333, 0.2157], ["Ga", 0.5, 0.0, 0.2157], ["Ga", 0.6667, 0.3333, 0.2157], ["Ga", 0.8333, 0.6667, 0.2157], ["Ga", 0.8333, 0.1667, 0.2157], ["N", 0.1667, 0.6667, 0.229], ["N", 0.3333, 1.0, 0.229], ["N", 0.1667, 0.1667, 0.229], ["N", 0.3333, 0.5, 0.229], ["N", 0.5, 0.8333, 0.229], ["N", 0.5, 0.3333, 0.229], ["N", 0.6667, 0.6667, 0.229], ["N", 0.8333, 1.0, 0.229], ["N", 0.6667, 0.1667, 0.229], ["N", 0.8333, 0.5, 0.229], ["N", 0.0, 0.8333, 0.229], ["N", 1.0, 0.3333, 0.229], ["H", 0.3333, 1.0, 0.2502], ["H", 0.1667, 0.1667, 0.2502], ["H", 0.3333, 0.5, 0.2502], ["H", 0.5, 0.8333, 0.2502], ["H", 0.6667, 0.6667, 0.2502], ["H", 0.6667, 0.1667, 0.2502], ["H", 0.8333, 0.5, 0.2502], ["H", 0.0, 0.8333, 0.2502], ["H", 1.0, 0.3333, 0.2502], ["O", 0.8241, 0.421, 0.864], ["O", 0.5491, 0.4516, 0.6722], ["O", 0.0248, 0.681, 0.8436], ["O", 0.8818, 0.467, 0.8056], ["O", 0.093, 0.2319, 0.6728], ["O", 0.8014, 0.762, 0.9156], ["O", 0.8187, 0.2055, 0.7878], ["Nb", 0.7291, 0.2997, 0.7731], ["Nb", 0.9885, 0.3774, 0.6909], ["O", 0.6134, 0.953, 0.6661], ["Pr", 0.2299, 0.9692, 0.6634], ["O", 0.3474, 0.5584, 0.7987], ["Nb", 0.3391, 0.7303, 0.7108], ["O", 0.652, 0.2853, 0.9609], ["O", 0.7109, 0.5972, 0.829], ["O", 0.5831, 0.8377, 0.8159], ["O", 0.6316, 0.4022, 0.7874], ["O", 0.8408, 0.4595, 0.7526], ["O", 0.0462, 0.7114, 0.7635], ["O", 0.7067, 0.8178, 0.6179], ["O", 0.615, 0.1788, 0.7467], ["Nb", 0.9096, 0.8406, 0.6981], ["O", 0.6509, 0.8171, 0.9624], ["Pr", 0.5664, 0.6813, 0.6504], ["O", 0.9905, 0.5143, 0.9617], ["O", 0.8198, 0.1587, 0.9618], ["O", 0.3689, 0.3129, 0.7997], ["O", 0.1946, 0.1856, 0.9105], ["Nb", 0.1931, 0.6533, 0.6407], ["O", 0.5633, 0.1123, 0.7992], ["Nb", 0.2276, 0.1421, 0.7828], ["O", 0.1237, 0.4568, 0.8381], ["O", 0.1569, 0.6075, 0.7213], ["O", 0.4234, 0.654, 0.6896], ["O", 0.4055, 0.9154, 0.7255], ["O", 0.0292, 0.5414, 0.6201], ["O", 0.3461, 0.7127, 0.9621], ["Nb", 0.6788, 0.1544, 0.9414], ["O", 0.4176, 0.4531, 0.8441], ["Nb", 0.5214, 0.3313, 0.6436], ["Nb", 0.6653, 0.231, 0.8739], ["O", 0.1348, 0.5023, 0.6667], ["O", 0.0674, 0.7974, 0.706], ["O", 0.3329, 0.0626, 0.7712], ["O", 0.6641, 0.1073, 0.8482], ["O", 0.1777, 0.2258, 0.8516], ["O", 0.3501, 0.1828, 0.625], ["O", 0.4384, 0.6982, 0.7419], ["O", 0.6187, 0.9491, 0.7704], ["O", 0.3447, 0.6634, 0.6211], ["O", 0.1168, 0.2461, 0.8011], ["Nb", 0.4958, 0.7329, 0.7828], ["O", 0.7666, 0.2415, 0.9065], ["O", 0.9867, 0.6514, 0.9075], ["O", 0.9006, 0.4735, 0.7006], ["Nb", 0.5097, 0.8209, 0.9415], ["O", 0.8571, 0.2324, 0.6666], ["Nb", 0.9986, 0.1928, 0.6392], ["Pr", 0.554, 0.5822, 0.7213], ["O", 0.8277, 0.6753, 0.7305], ["O", 0.2558, 0.1376, 0.6941], ["O", 0.5276, 0.5126, 0.9614], ["O", 0.5267, 0.9957, 0.9644], ["O", 0.7143, 0.7477, 0.6894], ["O", 0.0347, 0.304, 0.7199], ["O", 0.9686, 0.0094, 0.713], ["Nb", 0.9904, 0.6379, 0.7292], ["O", 0.5601, 0.3068, 0.8468], ["O", 0.1566, 0.1559, 0.7505], ["O", 0.8571, 0.0568, 0.8263], ["O", 0.3184, 0.1647, 0.9629], ["O", 0.0108, 0.0525, 0.621], ["Nb", 0.9743, 0.5034, 0.838], ["O", 0.1322, 0.8157, 0.9613], ["O", 0.9902, 0.8806, 0.6636], ["O", 0.5025, 0.1773, 0.8927], ["Nb", 0.5534, 0.4256, 0.8217], ["O", 0.5075, 0.4802, 0.6202], ["Pr", 0.8466, 0.6826, 0.875], ["O", 0.3255, 0.3862, 0.7185], ["Nb", 0.685, 0.041, 0.8093], ["O", 0.6059, 0.499, 0.9019], ["O", 0.9654, 0.9191, 0.8593], ["Nb", 0.2419, 0.3973, 0.8217], ["O", 0.8159, 0.6438, 0.9614], ["Nb", 0.1697, 0.221, 0.7113], ["Pr", 0.3895, 0.3039, 0.8841], ["O", 0.3626, 0.8187, 0.781], ["O", 0.6175, 0.6655, 0.7726], ["Nb", 0.0225, 0.063, 0.8358], ["O", 0.5282, 0.023, 0.6191], ["O", 0.2707, 0.7795, 0.673], ["O", 0.673, 0.3538, 0.6211], ["O", 0.1678, 0.3221, 0.9627], ["Nb", 0.4568, 0.987, 0.763], ["Nb", 0.636, 0.6245, 0.9307], ["Nb", 0.6526, 0.1068, 0.6487], ["O", 0.0894, 0.9954, 0.8057], ["Nb", 0.1649, 0.1659, 0.9478], ["O", 0.5077, 0.6817, 0.9176], ["Nb", 0.9832, 0.661, 0.945], ["Pr", 0.8289, 0.6435, 0.7829], ["O", 0.1302, 0.3386, 0.6188], ["O", 0.5845, 0.9768, 0.9176], ["O", 0.82, 0.1552, 0.6193], ["O", 0.0077, 0.0094, 0.9622], ["O", 0.1912, 0.8194, 0.6227], ["O", 0.5403, 0.1821, 0.6637]]}, "definitions": "The barrier for holes is the channel's valence edge less the insulator's, and that for electrons is the insulator's conduction edge less the channel's. By our own rule, the glass's valence edge passes over one filled level for every 20 anions, which in oxides usually puts it 0.2 to 0.7 eV under the highest, and with nitrogen can put it further. Its conduction edge passes over up to as many empty levels that are spread over fewer than ten atoms.", "run_times": ["r²SCAN and HSE06 on the channel's crystal in our DFT code (4 atoms): 11 s on 16 vCPUs (Intel Xeon).", "melt, quench and vibrations of the glass with PET-MAD, 6 runs (99 atoms): 1,086 to 1,488 s each on 4 vCPUs (Intel Xeon).", "r²SCAN relaxation of the glass in our DFT code, 6 runs (99 atoms): 230 to 837 s each on 16 vCPUs (AMD EPYC).", "levels of the glass in our DFT code, once with HSE06 and twice with dielectric-dependent PBE0, 6 runs (99 atoms): 269 to 828 s each on 16 vCPUs (AMD EPYC, Intel Xeon).", "melt and quench of the insulator on the channel with PET-MAD, 10 runs (276 atoms): 1,212 to 19,611 s each on 16 vCPUs (AMD EPYC).", "r²SCAN relaxation of the stack in our DFT code, 10 runs (366 atoms): 498 to 903 s each on 16 vCPUs (AMD EPYC, Intel Xeon)."]}